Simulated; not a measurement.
{"formula": "La2NiPdO6", "space_group": "R-3", "property": "orbital make-up of the electronic states", "method": {"name": "r²SCAN+U (U = 2.4 eV on Ni), with Löwdin's projections of the states", "program": "our DFT code", "known_error": "In our tests on eleven compounds of Cr to Ni, VASP's U, which acts on other orbitals than our DFT code's, gave the d states 1 to 9 points more of the valence edge, in one made the lowest empty state another band's, and moved the d states' centre up by up to 0.4 eV and the anion's p down by up to 0.6 in the five where those were compared, while another choice of orbitals often changes a share by 10 to 60% of itself."}, "notes": ["Our DFT code projects the states on free atoms' orbitals, made orthogonal by Löwdin's method, and our own script averages over energy, so counts and shares are approximate.", "A shell's centre is the mean energy of the middle 80% of its filled states, over all its element's atoms, and its marks are the means around their 10% and 90% points. Its count includes its share of the bonds, so a formally empty shell has one too.", "What a shell has below the lowest energy that is counted, as in the 2s bands of N, O and F, is left out, so its count can be short.", "Energies are from the valence-band top, and states are counted down to −12 eV. A shell may have gaps between its marks, so its centre is a mean and needn't be a level. Weight in a distant band can pull a mark far out, and the centre too.", "The U lowers the filled states of the shell that it acts on and raises the empty ones, so these figures depend on its size.", "The shares of the highest filled and the lowest empty state are means over any states that are degenerate with them. Those within 0.3 eV can differ, since a flatter band nearby can outweigh that state.", "The rest of the states lies in shells that aren't named, such as most elements' outer s, or in no orbital, as between the atoms. Most metals' empty p shells aren't projected on, so their neighbours' counts and shares take in part of that weight.", "The d shell of La is wide enough to take in part of the neighbours' states, so its weight in the filled states can be too high.", "The f shell of La is empty in the free atom, so its count is mixed in from other states, and its weight in the filled states depends much on the projection.", "The remaining notes are on the crystal's structure and ground state.", "In our tests on oxides of divalent Mn or Ni, the gap in r²SCAN with a U was mostly too narrow, by up to 1.8 eV.", "r²SCAN+U can choose the wrong magnetic order, or give one to a crystal that really has none."], "structure": {"cell": {"a": 5.651, "c": 13.242}, "sites": [["La", "6c", 0, 0, 0.25], ["Ni", "3a", 0, 0, 0], ["Pd", "3b", 0, 0, 0.5], ["O", "18f", 0.0033, 0.4247, 0.2502]], "relaxed_in": "r²SCAN+U (U = 2.4 eV on Ni)", "starting_structure": "a calculated one from the Open Quantum Materials Database"}, "values": {"filled_shells": {"La 5d": {"electrons_per_atom": 1.1, "centre_eV": -2.82, "lower_mark_eV": -5.1, "upper_mark_eV": -0.7}, "La 4f": {"electrons_per_atom": 0.2, "centre_eV": -1.98, "lower_mark_eV": -4.4, "upper_mark_eV": -0.5}, "Ni 3d": {"electrons_per_atom": 8.1, "centre_eV": -2.8, "lower_mark_eV": -5.2, "upper_mark_eV": -0.7}, "Pd 4d": {"electrons_per_atom": 7.9, "centre_eV": -3.6, "lower_mark_eV": -5.8, "upper_mark_eV": -0.4}, "O 2p": {"electrons_per_atom": 4.9, "centre_eV": -2.48, "lower_mark_eV": -5.2, "upper_mark_eV": -0.5}}, "shares_within_0.3_eV_of_the_valence_band_top_percent": {"O 2p": 60, "Pd 4d": 24, "Ni 3d": 9, "La 5d": 3, "La 4f": 1, "the rest": 3}, "shares_within_0.3_eV_of_the_conduction_band_bottom_percent": {"Pd 4d": 40, "O 2p": 37, "Ni 3d": 10, "La 5d": 2, "La 4f": 1, "the rest": 11}, "shares_of_the_highest_filled_state_percent": {"O 2p": 62, "Pd 4d": 25, "Ni 3d": 7, "La 5d": 3, "La 4f": 1, "the rest": 3}, "shares_of_the_lowest_empty_state_percent": {"Pd 4d": 39, "O 2p": 32, "Ni 3d": 14, "La 5d": 1, "La 4f": 1, "the rest": 12}}, "ground_state": {"method": "r²SCAN+U", "program": "our DFT code", "energy_above_hull_meV_per_atom": 8, "magnetic_order": "antiferromagnetic"}, "notes_on_the_results": {"notes": ["The remaining notes are on the crystal's structure and ground state.", "The crystal lies 8 meV per atom above another structure of this formula, one from Alexandria in space group P2_1/c."]}, "run_times": {"this_property": ["Our DFT code, r²SCAN+U single point with density of states (20 atoms, 108 k-points, 864-point k-mesh for the density of states, spin-polarised): 2.9 min on 16 vCPUs (AMD EPYC)."]}}